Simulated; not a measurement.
{"compound": "C5H10Ge", "formula": "C5H10Ge", "g_per_mol": 142.8, "smiles": "C#[C][Ge]([CH3])([CH3])[CH3]", "crystal": "This packing is hypothetical. The start is the measured structure of C5H10Si (at 150 K, Bond and Davies, 2002, doi:10.1107/S1600536802010875; COD 2201329), with its Si replaced by Ge. A real crystal of the compound, if there is one, may pack or join in another way, which would probably make it less volatile. As it's used here, it's in P2_1 and is made of molecules, with 6 C5H10Ge in a primitive cell.", "method": "Plane-wave PAW DFT in VASP 6.6.1, at 520 eV, without spin–orbit coupling. rev-vdW-DF2 relaxed the crystal, with its cell and in its starting symmetry unless a mode at Γ proved clearly unstable, and the free molecule. r²SCAN-D4, r²SCAN+rVV10 and, in all but the dearest crystals, PBE0-D4 are single points on those structures. The compound is taken to stay this crystal and to evaporate whole: melting, other crystal forms, the loss of a ligand and decomposition weren't calculated, so a value doesn't show that it can be sublimed. Each molecule is in a cube that keeps it over 9 Å from its images, with a dipole correction. The crystal's k-mesh is 3×2×1 for its energies, in a primitive cell of 5.6×11.1×16.6 Å. PBE0's exact exchange is cut off at 7 Å in both phases. No larger or smaller molecule was tried in the vapour. Its vibrations weren't calculated, so it has no vapour pressure, and the crystal's stability is untested.", "known_errors": ["In a check against measurements, rev-vdW-DF2 met our marks for enthalpies and temperatures, but missed our mark for changes between like compounds. They're mostly halides, carbonyls, cyclopentadienyls and β-diketonates, with no amide or alkoxide. Some vibrations, single points and gases' shapes were redone after its first scores.", "On 69 measured crystals the enthalpy's mean error was 13% in rev-vdW-DF2, 13% in r²SCAN-D4, 19% in r²SCAN+rVV10 and 11% in PBE0-D4, with biases of +8%, +3%, +17% and +3%. Part of that is the measurements', as two of one compound differ by 13% on average, in the 39 that have several. In rev-vdW-DF2 the change between 92 like pairs was off by 14 kJ/mol (81% of its mean size), with the right sign in 40 of the 53 changes of 10 kJ/mol or more.", "On 29, the kelvins at which a measured pressure is reached were off by 8%, 12%, 8% and 12%, in that order of methods, and the pressures by a mean 1.0, 1.6, 1.0 and 1.7 powers of ten. For the 16 metal-organics, hypothetical packings included, log10 of the calculated pressure over the measured one averaged +1.2, +1.9, +0.1 and +2.4, and 9 M(acac)3's entropies of sublimation were 12 to 20% too high, which r²SCAN+rVV10's high enthalpies offset.", "Hypothetical packings were off by 24% in 25 enthalpies and 15% in 6 temperatures, in rev-vdW-DF2. The worst temperature, ZrBr4's, was off by -44%.", "A second DFT program, our DFT code, repeated 44 early crystals' static energies on the same structures. It differed by a mean 1.5% in r²SCAN+rVV10, but was always lower in rev-vdW-DF2: by 4 to 7% for compounds with carbon, and by up to 18% for halides.", "In small crystals, 680 eV (six tested) or finer grids (five) moved the static energies by 0.6% at most. Another 3 Å on the least vacuum and the mesh's least repeat (eleven) moved them by up to 0.3%, or 2% in SbI3. A larger cell for the vibrations moved six crystals' entropies by up to 1.6%, and their lowest optical modes by up to 7%, but in 39 whose first cell had forces of over 0.04 eV/Å it moved the entropy by up to 6%, and in 17 of those a low mode by 10 to 58%. ", "For a random 30 early molecules of over 35 atoms, a longer search of the gas's shapes, from another seed, gained at most 0.6 kJ/mol (0.3% of the static energy). "], "spin": {"net_unpaired_electrons": "0", "about": "No other spin of the crystal's own molecule was calculated."}, "sublimation": [{"change": "C5H10Ge, crystal → C5H10Ge, gas", "static_energy_kJ_per_mol": {"rev-vdW-DF2": 55.1, "r²SCAN-D4": 50.9, "r²SCAN+rVV10": 55.0, "PBE0-D4": 54.5, "range": "4.2 kJ/mol, 8% of their mean size"}, "enthalpy_at_298_K_kJ_per_mol_guessed_as_2RT_less": {"rev-vdW-DF2": 50.1, "r²SCAN-D4": 46.0, "r²SCAN+rVV10": 50.0, "PBE0-D4": 49.5, "range": "4.1 kJ/mol, 8% of their mean size"}}], "parts_of_the_first_static_energy_kJ_per_mol": {"parting_the_rigid_molecules_in_rev-vdW-DF2": 58.0, "their_relaxing_in_the_gas_in_rev-vdW-DF2": -3.0, "the_D4_term_of_r²SCAN-D4": 30.5, "the_D4_term_of_PBE0-D4": 53.8}, "in_rev-vdW-DF2": {"mean_bonds_Å": {"relaxed_crystal": {"Ge–C": 1.952}, "gas": {"Ge–C": 1.948}}, "crystal": {"density_g_per_cm3": 1.389, "short_contacts_between_molecules_Å": {"C···H": 2.64, "H···H": 2.28, "C···C": 3.58}, "space_group": "P2_1", "hall_symbol": "P 2yb", "cell_Å_and_degrees": [11.066, 5.586, 16.576, 90.0, 91.81, 90.0], "fractional_sites": "Ge 0.2695 0.7239 0.0959; Ge 0.7733 0.2636 0.2409; Ge 0.2331 0.7721 0.4245; C 0.1035 0.0707 0.9919; C 0.1697 0.9329 0.0293; C 0.1587 0.5276 0.1581; C 0.3675 0.5282 0.0250; C 0.3716 0.9295 0.1653; C 0.6152 0.9317 0.3491; C 0.6779 0.0634 0.3092; C 0.6585 0.4519 0.1747; C 0.8774 0.4641 0.3110; C 0.8684 0.0463 0.1753; C 0.4113 0.4294 0.3359; C 0.3435 0.5679 0.3689; C 0.1250 0.5562 0.4815; C 0.3277 0.9744 0.4990; C 0.1427 0.9614 0.3432; H 0.0440 0.1951 0.9610; H 0.0805 0.6361 0.1750; H 0.2059 0.4632 0.2134; H 0.1268 0.3738 0.1219; H 0.4284 0.6434 0.9911; H 0.3093 0.4244 0.9830; H 0.4220 0.4031 0.0622; H 0.4133 0.8225 0.2144; H 0.3173 0.0730 0.1916; H 0.4434 0.0094 0.1296; H 0.5589 0.8131 0.3825; H 0.5844 0.3351 0.1528; H 0.7044 0.5256 0.1222; H 0.6211 0.5989 0.2104; H 0.9573 0.5203 0.2780; H 0.9076 0.3616 0.3645; H 0.8277 0.6237 0.3302; H 0.9151 0.1488 0.1290; H 0.8086 0.9135 0.1456; H 0.9357 0.9527 0.2140; H 0.4726 0.3053 0.3089; H 0.0428 0.6539 0.4976; H 0.1710 0.4876 0.5366; H 0.0993 0.4059 0.4418; H 0.3859 0.0958 0.4653; H 0.2657 0.0829 0.5345; H 0.3829 0.8627 0.5405; H 0.0581 0.0256 0.3689; H 0.1202 0.8505 0.2902; H 0.1967 0.1160 0.3247"}, "gas": {"C5H10Ge": {"search": "The learned potential OrbMol-v2 relaxed 24 shaken starts, with any groups turned, and no other isomer tried. DFT relaxed the shape that it has in the crystal's start, and the potential's lowest. They ended within 0.3 kJ/mol.", "dipole_D": 0.86, "structure_Å": "Ge -0.149 -0.156 -0.145; C 1.647 1.722 1.607; C 0.950 0.993 0.927; C -0.916 -1.515 1.036; C -1.547 0.948 -0.958; C 0.996 -0.968 -1.510; H 2.261 2.364 2.205; H -0.116 -2.096 1.514; H -1.556 -2.197 0.459; H -1.521 -1.037 1.819; H -1.095 1.730 -1.583; H -2.151 1.428 -0.176; H -2.202 0.326 -1.583; H 0.402 -1.637 -2.149; H 1.798 -1.548 -1.034; H 1.449 -0.187 -2.136"}}}, "run_times": ["r²SCAN single point on a molecule, to choose its spin, in VASP (16 atoms): 43 s on 16 vCPUs (AMD EPYC).", "rev-vdW-DF2 relaxation of a crystal and its cell in VASP (96 atoms): 802 s on 16 vCPUs (AMD EPYC).", "single points on a crystal, up to r²SCAN+rVV10, in VASP (96 atoms): 280 s on 16 vCPUs (AMD EPYC).", "single points on a crystal, up to PBE0, in VASP (96 atoms): 1,319 s on 16 vCPUs (AMD EPYC).", "rev-vdW-DF2 single point on a molecule in its crystal's shape, in VASP, 3 runs (16 atoms): 49 to 99 s each on 16 vCPUs (AMD EPYC).", "a search of a molecule's shapes, with the learned potential OrbMol-v2 (16 atoms): 16 s on 8 vCPUs (AMD EPYC).", "rev-vdW-DF2 relaxation of a molecule in VASP, 2 runs (16 atoms): 106 to 164 s each on 16 vCPUs (AMD EPYC).", "single points on a molecule, up to r²SCAN+rVV10, in VASP (16 atoms): 279 s on 16 vCPUs (AMD EPYC).", "single points on a molecule, up to PBE0, in VASP (16 atoms): 113 s on 16 vCPUs (AMD EPYC)."]}